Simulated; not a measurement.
{"formula": "Mg2Zr", "space_group": "I4/mmm", "property": "magnetic ground state among collinear orders", "method": {"name": "r²SCAN", "program": "dft", "known_error": "On metals with no moment on V to Ni or in an f shell in our tests, it told rightly whether a magnet has a net moment or is an antiferromagnet in 4 of 7, gave moments to 7 of 18 that have no magnetic order, and made weak magnets' moments several times too large. Its competing phases and elements may have used any of our builds. Put on one zero, their energies agreed within 0.13 meV per atom in nine of ten, but about one magnetic run in fifty ended in another state."}, "notes": ["The moments are spins alone, and a site's is that within a sphere whose radius is about 0.4 of its atom's shortest bond.", "r²SCAN can give a metal moments that are too large, or that the real one lacks, and can choose the wrong order."], "caution": "Some of these results are doubtful; see the notes after them.", "values": {"magnetic_order": "antiferromagnetic", "kind_of_order_is_decided_in_this_method": true, "net_moment_μB_per_formula_unit": 0.0, "site_moments_μB": {"Zr": [0.51, -0.51]}, "list_of_orders": [{"order": "the ground state's order (spins opposed in 1/4 of the Zr–Zr pairs at 3.18 Å and 3/4 at 6.97 Å)", "energy_meV_per_magnetic_atom": -3.4}, {"order": "spins opposed in none of the Zr–Zr pairs at 3.18 Å and all at 6.97 Å", "energy_meV_per_magnetic_atom": -1.1}, {"order": "spins opposed in none of the Zr–Zr pairs at 3.18 Å and half at 6.97 Å", "energy_meV_per_magnetic_atom": -0.6}, {"order": "parallel spins", "energy_meV_per_magnetic_atom": 0}]}, "structure": {"cell": {"a": 3.187, "c": 13.158}, "sites": [["Mg", "4e", 0, 0, 0.3319], ["Zr", "2a", 0, 0, 0]], "relaxed_in": "r²SCAN", "starting_structure": "a calculated one from the Alexandria database"}, "ground_state": {"method": "r²SCAN", "program": "dft", "energy_above_hull_meV_per_atom": 12}, "notes_on_the_results": {"notes": ["By their coarse meshes of k-points, the list's energies can be several meV off.", "Spins are opposed in 1/4 of the Zr–Zr pairs at 3.19 Å and in half at 4.51 Å.", "This is the lowest state found from eight collinear starts. The list's distances and energies, per Zr, are from rougher runs with fewer k-points, on the structure relaxed from parallel spins. With the two compared states relaxed and with the full k-points, this state lies 9.9 meV per Zr below parallel spins. The list leaves out further states, from +16.1 up.", "In its magnetic order, a distortion strains the crystal by up to 0.5% and shifts atoms by up to 0.03 Å, which is averaged out in the structure that is given."]}}